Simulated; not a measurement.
{"formula": "Sc10Bi3Te3", "space_group": "P-62m", "property": "Bader charges", "method": {"name": "r²SCAN, with Bader's analysis of the density", "program": "our DFT code", "known_error": "In our tests on over 100 crystals, our DFT code's and VASP's mean charges of an element differed by 0.01 e in the median, and by about 0.3 e at most, in perchlorates, where our DFT code's match a calculation with all the electrons."}, "notes": ["Sites are numbered by element in the order of the structure's list, and are given only where an element's atoms differ by 0.05 e or more.", "A Bader charge is not an oxidation state: in a salt it's usually smaller, and in an alloy it also counts how the atoms share the space.", "Our own script averages the atoms' charges, and gives any maximum of the density on a bond between two like atoms of a non-metal or metalloid to those atoms.", "Electrons between the atoms, as in an electride, count as an atom's unless the density has a maximum there.", "The values leave out spin–orbit coupling.", "The remaining notes are on the crystal's structure and ground state.", "r²SCAN can give a metal moments that are too large, or that the real one lacks, and can choose the wrong order."], "structure": {"cell": {"a": 8.587, "c": 5.899}, "sites": [["Sc", "3f", 0.2502, 0, 0], ["Sc", "3g", 0.7475, 0, 0.5], ["Sc", "4h", "1/3", "2/3", 0.2562], ["Bi", "3f", 0.6144, 0, 0], ["Te", "3g", 0.3807, 0, 0.5]], "relaxed_in": "r²SCAN", "starting_structure": "a calculated one from the Alexandria database"}, "values": {"mean_charges_e": {"Sc": 1.2, "Bi": -2.08, "Te": -1.9}, "charges_of_unlike_sites_e": {"Sc1": 1.23, "Sc2": 1.23, "Sc3": 1.14}, "mean_basin_volumes_Å3": {"Sc": 14.9, "Bi": 39.1, "Te": 36.9}}, "ground_state": {"method": "r²SCAN", "program": "our DFT code", "energy_above_hull_meV_per_atom": 75, "magnetic_order": "antiferromagnetic"}, "run_times": {"this_property": ["Our DFT code, r²SCAN single point with Bader charges (32 atoms, 180 k-points, spin-polarised): 2.1 min on 16 vCPUs (AMD EPYC)."]}}